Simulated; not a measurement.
{"title": "Selective deposition: binding and first reactions of EtI [iodoethane] on bare Ru(0001)", "notation": "A star marks what is bound to the surface.", "series": [{"series": "Selective deposition: EtI [iodoethane] on each surface", "what_changes": "the surface"}, {"series": "Selective deposition: each inhibitor on bare Ru(0001)", "what_changes": "the inhibitor"}], "method": {"slab": "The slab was cut from the bulk crystal, with 4 atomic layers. The lowest 2 are held at the bulk's places. For this record DFT relaxed all but the 32 held atoms of the slab's 64 (Ru₆₄), in a periodic cell of 10.79 by 10.79 Å at 120° (1.01 nm²) that is 25 Å high.", "dft": "Plane-wave PAW DFT, with a cutoff of 510 eV (around which the plane waves fade out), a 3×3 mesh of k-points shifted from Γ by 0.5 and 0.5 of a step, Gaussian smearing of 0.2 eV and a dipole correction. Each gas is one molecule in a box, at the same cutoff. Structures were converged on r²SCAN+rVV10's own forces, to 0.03 eV/Å unless a doubt says otherwise, by our optimiser, in which a learned potential only chooses the next point. Each energy is then a single point with a search for lower electronic states, magnetic ones included. The values in optB88-vdW, rev-vdW-DF2 and RPBE are such single points on r²SCAN+rVV10's structures, and not those methods' own minima or saddles. RPBE has no dispersion term, so can put a state that dispersion binds, as it does a large adsorbed molecule, far too high.", "search_for_poses": "Poses of the whole molecule were proposed by the learned potential PET-MAD-S 1.6.0 and another learned potential, from 240 starts and by brief heating. DFT relaxed 6 of the lowest. The bound state is the lowest that stayed whole, of those and of the reactions' own starts, and a lower one may exist.", "search_for_reactions": "The sorts of reaction were chosen by rule, from the molecule's groups and the face's sites. Each was searched with the potential PET-MAD (PET-MAD-S 1.6, learned from r²SCAN without spin), with D3(BJ) added, from many docked starts at a few sites of each kind and from the lowest poses, by climbing from half-made bonds and by driving them. DFT followed the likeliest paths of the likeliest sorts, going by their tops and by how firmly their products are held. A product is its own path's, and a lower one may lie at another site. A saddle has a negative curvature in DFT, and was followed down on both sides. No barrier was searched for between the gas, the bound state and a path's own start. A lower path, or another reaction altogether, may exist.", "warnings": "The optimiser's points go through the program's interface for dynamics, which can warn of a trajectory's energy whenever the search jumps to an unrelated structure. A real change of electronic state at a given structure shows against its single point, and is then listed as a doubt.", "states": "All of these are r²SCAN+rVV10's, unless a key names another method. An atom's number is its place in the cell, and a bonded neighbour is any atom within about 1.3 times the sum of the covalent radii, which at a saddle can be a mere contact. Energies count from the surface before the step, with any arriving gas far away. An imaginary wavenumber is from DFT's curvature along a direction that the optimiser's model gave, so its size is a lower limit. Atoms' moments are Hirshfeld's. Where a molecule has no bound empty level, its LUMO is a state of its box. A d band's centre is taken from 10 eV below the Fermi level to 5 eV above. The dipole is the whole cell's, and is positive where its positive end is on top. Lists of vibrations hold the other atoms still, and so can give a smaller imaginary one. Positions are those of the molecule and the atoms that hold it, with the vacuum along +z."}, "known_errors": ["This method's transition states missed our check against measurements: r²SCAN+rVV10 put 18 of 19, mostly of small molecules on silicon and metals, lower against the gas than experiments do, and was off by 0.38 eV on average (76% of their mean size, or 3.7 decades in a rate at 250 °C), and rev-vdW-DF2 by 0.30 eV (59%). A second check judged r²SCAN+rVV10's mean errors by pass marks that we fixed beforehand. Its measurements are mostly of small molecules, and its desorptions mostly of weakly bound ones, near 200 K. The 55 free-energy barriers to desorption from metals were 22% off, mostly too high, which passes, but is no better than guessing one value for all (rev-vdW-DF2 was 30% off, mostly too low, and misses). Without Au and Ag r²SCAN+rVV10's error is 32%, which would miss. The 31 on bare oxides and graphite were 18% off, which passes (rev-vdW-DF2 was 29% off, and misses). The 20 prefactors of desorption were 1.5 decades off, mostly too high, which only just passes, but is no better than guessing one value for all. The 16 free-energy barriers to a first reaction on metals were 26% off, mostly too low, which misses (rev-vdW-DF2 was 26% off, mostly too low, and misses). The 14 free-energy barriers to a layer's decomposition on metals were 51% off, mostly too high, which misses, and is no better than guessing one value for all (rev-vdW-DF2 was 50% off, and misses). The worst was four times too high, in a perfect layer that left its fragments no free site, and 3 more layers gave no value. The 10 chances that a precursor reacts at a collision were 4.2 decades off, too high in 8, which misses, and is no better than guessing one value for all (rev-vdW-DF2 was 4.0 decades off, too high in 8, and misses). About half of those references are our estimates from the dose that saturates a face, whereas the calculation is for its best site. The 12 chances that H₂ or CH₄ reacts at a collision with a metal were 1.6 decades off, too high in 12, which passes (rev-vdW-DF2 was 1.0 decades off, too high in 10, and passes). The 43 full layers' densities were 27% off, which misses. On metals the outcome was right for 42 of 43 molecules that react on heating, and 18 of 27 that leave whole, which misses. Another 5 of its slowest cases hadn't ended. No rate was checked for a precursor of Mo, Ru or Hf, on a native oxide, or for any precursor on a layer.", "In r²SCAN+rVV10, 39 bound states moved by 0.02 eV on average (1% of the binding), and by 0.2 eV at most. The tops of 34 fastest reactions moved by 0.11 eV (11% of the barrier): four were lower by 0.1 to 0.5 eV, and three were higher, the worst by 0.8 and 1.2 eV. Once a slower reaction's top fell by 0.5 eV, which made it the fastest. Both searches share their potentials and their rules for sites, so they can miss the same path.", "Outside the rates, energies are electronic ones, extrapolated to no smearing, with no zero-point, thermal or entropy terms and no spin–orbit coupling. They hold for this slab and coverage, and the slab's size wasn't varied for this case.", "The face is one ideal slab, without steps, defects or impurities other than any that its description names, and it carries one such molecule in each cell.", "These are calculated steps on ideal slabs, and no forecast of whether or where a film grows, even where the methods agree. A rule that we built on such steps called 22 of 50 published cases of selective deposition rightly (44%), where always saying “no selectivity” gets 25."], "binding": {"value": {"quantity": "adsorption energy, which is negative where it binds. With its sign turned it's the barrier to desorption, if none lies in the way of adsorption", "eV": {"r²SCAN+rVV10": -1.62, "optB88-vdW": -1.37, "rev-vdW-DF2": -1.41, "RPBE": -0.4}, "agreement": "The slab's 3 methods with dispersion agree on the sign, and span 0.25 eV, or 15% of r²SCAN+rVV10's value. RPBE, without dispersion, has the same sign as r²SCAN+rVV10."}, "relaxed_poses_above_the_lowest_in_r²SCAN+rVV10_eV": "0.00, 0.00, 0.00, 0.08, 0.08, 0.09. These are the relaxations' own energies, before any search for a lower magnetic state.", "held_by": "3 bonds between its I and the face's Ru", "shortest_distances_Å": {"its I to the face's Ru": 2.68}, "its_most_stretched_bond": "C–I, by 4%", "states": {"the surface alone": {"bonded_neighbours_Å": {"Ru57": "9 Ru at 2.57 to 2.70", "Ru62": "9 Ru at 2.57 to 2.70"}, "bader_charges_e": {"Ru57": -0.06, "Ru62": -0.06}, "work_function_eV": 5.15, "d_band_centres_from_the_fermi_level_eV": {"Ru57": -1.65, "Ru62": -1.65}, "dipole_e_Å": 0.02}, "the free molecule": {"bonded_neighbours_Å": {"I67": "C66 2.17"}, "bader_charges_e": {"I67": -0.05}, "homo_lumo_gap_eV": {"r²SCAN+rVV10": 4.81}}, "the bound molecule": {"bonded_neighbours_Å": {"Ru57": "9 Ru at 2.60 to 2.75, I67 2.70", "Ru62": "9 Ru at 2.60 to 2.75, I67 2.68", "I67": "C66 2.26, Ru62 2.68, Ru57 2.70, Ru61 3.23"}, "bader_charges_e": {"Ru57": -0.04, "Ru62": -0.04, "I67": 0.1, "sum over the atoms from the gas": 0.11}, "work_function_eV": 4.03, "dipole_e_Å": 0.64}}, "vibrations": {"method": "r²SCAN+rVV10, harmonic, with imaginary wavenumbers written as negative", "moving_atoms": "C2H5I", "zero_point_energy_less_the_reactants_eV": -0.02, "wavenumbers_per_cm": [3117, 3093, 3042, 2990, 2970, 1463, 1459, 1438, 1386, 1223, 1161, 1050, 947, 923, 723, 389, 242, 224, 118, 100, 73, 65, 39, 35]}, "positions_Å": "Ru57 6.73 0.76 12.34; Ru61 9.48 0.75 12.31; Ru62 8.10 3.13 12.34; C65 6.38 4.43 15.99; C66 5.92 3.04 15.68; I67 7.57 1.88 14.65; H68 5.54 4.99 16.42; H69 6.70 4.96 15.09; H70 7.20 4.44 16.71; H71 5.11 2.98 14.94; H72 5.70 2.41 16.55"}, "reactions": [{"sort": "scission of one of its C–H bonds", "equation": "EtI → C₂H₄* + I* + H*, in which further bonds part too", "reacting_bonds": {"where_the_path's_search_began": "at a C bonded to one C and three H, over one Ru atom", "bonds_to_break": ["C65–H68"], "pairs_that_the_search_drew_together": ["H68–Ru55", "C65–Ru55"]}, "outcome": "One saddle was found on the path. The product has a lower form, which a learned potential found and DFT relaxed, and the way to it wasn't calculated. The reaction energy is that form's.", "doubts": ["Some of these results are doubtful; see the notes after them."], "values": [{"quantity": "barrier, from the bound molecule to the highest saddle", "eV": {"r²SCAN+rVV10": 0.14, "optB88-vdW": 0.13, "rev-vdW-DF2": 0.12, "RPBE": 0.18}, "agreement": "The slab's 3 methods with dispersion span 0.02 eV, or 14% of r²SCAN+rVV10's value."}, {"quantity": "energy of the highest saddle, from the reactants apart", "eV": {"r²SCAN+rVV10": -1.48, "optB88-vdW": -1.24, "rev-vdW-DF2": -1.29, "RPBE": -0.23}, "agreement": "The slab's 3 methods with dispersion agree on the sign, and span 0.24 eV, or 16% of r²SCAN+rVV10's value. RPBE, without dispersion, has the same sign as r²SCAN+rVV10."}, {"quantity": "reaction energy with all the products on the surface, from the reactants apart", "eV": {"r²SCAN+rVV10": -3.89, "optB88-vdW": -3.15, "rev-vdW-DF2": -3.39, "RPBE": -1.85}, "agreement": "The slab's 3 methods with dispersion agree on the sign, and span 0.74 eV, or 19% of r²SCAN+rVV10's value. RPBE, without dispersion, has the same sign as r²SCAN+rVV10."}], "notes": ["Where two minima follow each other on the path, the saddle between them wasn't located. They can differ in conformation or in bonding."], "states": [{"state": "the path's start", "is": "a minimum", "energy_eV": -1.55, "lengths_Å": {"C65–H68": 1.1, "H68–Ru55": 2.39, "C65–Ru55": 3.38}, "other_bonds_since_the_reactants": "Ru51–I67, Ru52–I67 and Ru56–I67 formed"}, {"state": "intermediate 1", "is": "a minimum", "energy_eV": -1.55, "lengths_Å": {"C65–H68": 1.11, "H68–Ru55": 2.26, "C65–Ru55": 3.12}, "bonded_neighbours_Å": {"Ru55": "9 Ru at 2.57 to 2.73", "C65": "H69 1.09, H70 1.10, H68 1.11, C66 1.49", "H68": "C65 1.11"}, "bader_charges_e": {"Ru55": -0.02, "C65": 0.02, "H68": -0.01, "sum over the atoms from the gas": 0.06}, "work_function_eV": 3.99, "dipole_e_Å": 0.66, "other_bonds_since_the_reactants": "Ru51–I67, Ru52–I67 and Ru56–I67 formed"}, {"state": "the saddle", "is": "a saddle", "energy_eV": -1.48, "lengths_Å": {"C65–H68": 1.17, "H68–Ru55": 1.99, "C65–Ru55": 3.13}, "imaginary_wavenumber_per_cm": 108, "bonded_neighbours_Å": {"Ru55": "H68 1.99, 9 Ru at 2.58 to 2.73", "C65": "H69 1.09, H70 1.09, H68 1.17, C66 1.45", "H68": "C65 1.17, Ru55 1.99"}, "bader_charges_e": {"Ru55": -0.03, "C65": 0.02, "H68": -0.03, "sum over the atoms from the gas": -0.05}, "moments_muB": {"cell": 0.28, "Ru55": -0.06, "C65": 0.01, "H68": 0.01}, "work_function_eV": 4.22, "dipole_e_Å": 0.53, "other_bonds_since_the_reactants": "Ru51–I67, Ru52–I67 and Ru56–I67 formed"}, {"state": "the path's end", "is": "a minimum", "energy_eV": -2.48, "lengths_Å": {"C65–H68": 2.82, "H68–Ru55": 1.88, "C65–Ru55": 3.9}, "bonded_neighbours_Å": {"Ru55": "H68 1.88, 9 Ru at 2.58 to 2.72", "C65": "H70 1.08, H69 1.08, C66 1.33", "H68": "Ru55 1.88, Ru59 1.89, Ru54 1.89"}, "bader_charges_e": {"Ru55": 0.06, "C65": -0.04, "H68": -0.28, "sum over the atoms from the gas": -0.46}, "work_function_eV": 4.75, "dipole_e_Å": 0.23, "other_bonds_since_the_reactants": "Ru51–I67, Ru52–I67, Ru54–H68, Ru56–I67 and Ru59–H68 formed, and C66–I67 parted"}, {"state": "the settled product", "bonded_neighbours_Å": {"Ru55": "H68 1.90, 9 Ru at 2.56 to 2.74", "C65": "H69 1.09, H70 1.09, C66 1.45, Ru50 2.13", "H68": "Ru59 1.89, Ru55 1.90, Ru54 1.91"}, "bader_charges_e": {"Ru55": 0.06, "C65": -0.13, "H68": -0.29}, "work_function_eV": 4.41, "dipole_e_Å": 0.41}], "vibrations_at_its_top": {"method": "r²SCAN+rVV10, harmonic, with imaginary wavenumbers written as negative", "moving_atoms": "C2H5I", "zero_point_energy_less_the_reactants_eV": -0.13, "wavenumbers_per_cm": [3225, 3134, 3128, 3059, 2115, 1480, 1441, 1333, 1222, 1166, 1093, 957, 864, 806, 633, 285, 183, 126, 69, 63, 46, 37, 23, -112]}, "positions_Å": {"the saddle": "Ru51 -1.35 5.44 12.32; Ru52 -2.72 7.80 12.31; Ru55 1.38 5.44 12.32; Ru56 0.01 7.79 12.32; C65 1.58 5.39 15.45; C66 0.51 5.99 16.22; I67 -1.27 6.96 14.57; H68 1.44 5.59 14.30; H69 1.63 4.31 15.51; H70 2.56 5.84 15.62; H71 0.67 6.95 16.69; H72 -0.22 5.35 16.69", "the settled product": "Ru49 1.36 0.79 12.32; Ru50 -0.01 3.12 12.38; Ru51 -1.37 5.45 12.30; Ru52 -2.72 7.80 12.31; Ru54 2.73 3.12 12.31; Ru55 1.37 5.46 12.32; Ru56 0.02 7.80 12.31; Ru59 4.05 5.47 12.32; Ru61 -1.37 0.77 12.33; C65 -0.08 3.00 14.51; C66 -0.03 1.64 14.01; I67 -1.34 7.01 14.53; H68 2.72 4.68 13.40; H69 0.81 3.40 14.98; H70 -1.01 3.34 14.95; H71 -0.95 1.02 14.27; H72 0.90 1.06 14.29"}, "notes_on_the_results": {"doubts": ["By the path's end, Ru51–I67, Ru52–I67 and Ru56–I67 formed, and C66–I67 parted too. The energies include that.", "Another proposed path, which might be lower, came to nothing in DFT. It reacted in another way first.", "The single point of the saddle has a force of 0.27 eV/Å, where the run that made its structure had 0.02. That run had no spin, and the single point has moments.", "The program warned of the electronic state or energy of the saddle (uncompensated moments)."]}}, {"sort": "scission of its C–I bond", "equation": "EtI → I* + C₂H₅*", "reacting_bonds": {"where_the_path's_search_began": "with the molecule's C brought to a Ru atom bonded to nine Ru, and its I to a Ru atom bonded to nine Ru", "bonds_to_break": ["C66–I67"], "pairs_that_the_search_drew_together": ["C66–Ru58", "I67–Ru62"]}, "outcome": "One saddle was found on the path.", "values": [{"quantity": "barrier, from the bound molecule to the highest saddle", "eV": {"r²SCAN+rVV10": 0.15, "optB88-vdW": 0.18, "rev-vdW-DF2": 0.19, "RPBE": 0.19}, "agreement": "The slab's 3 methods with dispersion span 0.04 eV, or 27% of r²SCAN+rVV10's value."}, {"quantity": "energy of the highest saddle, from the reactants apart", "eV": {"r²SCAN+rVV10": -1.47, "optB88-vdW": -1.18, "rev-vdW-DF2": -1.21, "RPBE": -0.21}, "agreement": "The slab's 3 methods with dispersion agree on the sign, and span 0.29 eV, or 20% of r²SCAN+rVV10's value. RPBE, without dispersion, has the same sign as r²SCAN+rVV10."}, {"quantity": "reaction energy with all the products on the surface, from the reactants apart", "eV": {"r²SCAN+rVV10": -3.34, "optB88-vdW": -2.76, "rev-vdW-DF2": -2.9, "RPBE": -1.5}, "agreement": "The slab's 3 methods with dispersion agree on the sign, and span 0.58 eV, or 17% of r²SCAN+rVV10's value. RPBE, without dispersion, has the same sign as r²SCAN+rVV10."}], "notes": ["In optB88-vdW the atoms' moments differ much from r²SCAN+rVV10's in the saddle.", "In rev-vdW-DF2 the atoms' moments differ much from r²SCAN+rVV10's in the saddle."], "states": [{"state": "the saddle", "is": "a saddle", "energy_eV": -1.47, "lengths_Å": {"C66–I67": 2.65, "C66–Ru58": 3.69, "I67–Ru62": 2.68}, "imaginary_wavenumber_per_cm": 161, "bonded_neighbours_Å": {"Ru58": "9 Ru at 2.54 to 2.74", "Ru62": "9 Ru at 2.58 to 2.74, I67 2.68", "C66": "H72 1.08, H71 1.09, C65 1.48", "I67": "Ru62 2.68, Ru57 2.70, Ru61 2.85"}, "bader_charges_e": {"Ru58": -0.04, "Ru62": -0.02, "C66": -0.09, "I67": -0.08, "sum over the atoms from the gas": -0.03}, "moments_muB": {"cell": 0.52, "Ru58": 0.0, "Ru62": -0.03, "C66": 0.4, "I67": 0.01}, "work_function_eV": 4.23, "dipole_e_Å": 0.53, "other_bonds_since_the_reactants": "Ru57–I67 and Ru61–I67 formed"}, {"state": "the path's end", "is": "a minimum", "energy_eV": -3.34, "lengths_Å": {"C66–I67": 4.39, "C66–Ru58": 2.38, "I67–Ru62": 2.72}, "bonded_neighbours_Å": {"Ru58": "H72 1.96, C66 2.38, 9 Ru at 2.56 to 2.77", "Ru62": "9 Ru at 2.57 to 2.77, I67 2.72", "C66": "H71 1.10, H72 1.15, C65 1.52, Ru59 2.17, Ru58 2.38", "I67": "Ru61 2.72, Ru62 2.72, Ru57 2.73"}, "bader_charges_e": {"Ru58": 0.07, "Ru62": -0.01, "C66": -0.27, "I67": -0.22, "sum over the atoms from the gas": -0.49}, "work_function_eV": 4.32, "dipole_e_Å": 0.47, "other_bonds_since_the_reactants": "Ru57–I67, Ru58–H72, Ru59–C66 and Ru61–I67 formed"}]}], "rates": {"about": "Rates are by transition-state theory, from each named method's energies on r²SCAN+rVV10's structures, with a value for each temperature. The spread is the range of the methods' logarithms. rev-vdW-DF2 and optB88-vdW are close kin, so their agreement shows little. Gases are ideal, with their translation, rigid rotation, symmetry number and spin. Calculated vibrations are r²SCAN+rVV10's harmonic ones, of the whole molecule and of the surface's light atoms that it engages. A small imaginary one counts as real, and any under 50 cm⁻¹ is raised to that. Estimated vibrations come from a rule of ours, which turns a gas's rigid motions into soft vibrations and is fitted to calculated ones, so their prefactors are only typical ones. On 919 calculated states, most of them outside that fit, it misses the free energy's thermal part by 12% on average (about 13-fold in a rate at 280 °C), and by far more with bulky ligands, so it's shifted to match a like calculated state where there is one. Every site is taken to cover 0.2 nm², to match the calculated one, to ignore its neighbours and to trap each molecule that strikes it while it's empty. Desorption follows from that by detailed balance. “At once” marks a constant over kT/h, about 10¹³ s⁻¹, where this theory fails and no spread is given. A reaction's rate is how fast an unreacted site is converted for good, if that were its only reaction. A product can fall back until its by-product leaves, or until a further step uses it up, which is assumed to take a second. Only the time that a site spends unreacted is counted, so a rate can exceed that step's. An H atom that splits off an arriving molecule on a metal is assumed not to return. The rate includes the wait for a molecule, so it can't exceed the collisions, and methods that all reach that limit may still differ on the barrier. Tunnelling, other conformers and a weakly bound molecule's free gliding are left out, so the spread isn't the whole error. These are single steps on an ideal face, and not rates of growth.", "celsius": [150, 250, 350, 450], "gas_pressure_Pa": 10, "log10_collisions_with_a_site_per_second": [4.3, 4.3, 4.2, 4.2], "the_whole_molecule": {"vibrations": "calculated", "entropy_of_adsorption_J_per_mol_K_at_250_C_and_1_bar": -158, "desorption": {"log10_prefactor_per_second_at_250_C": 16.3, "arrhenius_activation_energy_eV_at_250_C": {"r²SCAN+rVV10": 1.54, "rev-vdW-DF2": 1.33, "optB88-vdW": 1.29}, "log10_rate_constant_per_second": {"r²SCAN+rVV10": [-2.1, 1.5, 3.8, 5.5], "rev-vdW-DF2": [0.5, 3.5, 5.5, 7.0], "optB88-vdW": [0.9, 3.9, 5.9, 7.3], "spread": [3.0, 2.4, 2.1, 1.8]}}, "log10_share_of_sites_taken_if_it_did_not_react": {"r²SCAN+rVV10": [0.0, 0.0, -0.1, -1.3], "rev-vdW-DF2": [0.0, -0.1, -1.3, -2.8], "optB88-vdW": [0.0, -0.1, -1.6, -3.1], "spread": [0.0, 0.1, 1.5, 1.8]}}, "reactions": [{"equation": "EtI → C₂H₄* + I* + H*, in which further bonds part too", "vibrations": "calculated", "over_its_transition_state_from_the_bound_molecule": {"log10_prefactor_per_second_at_250_C": 13.6, "arrhenius_activation_energy_eV_at_250_C": {"r²SCAN+rVV10": 0.07}, "log10_rate_constant_per_second": {"r²SCAN+rVV10": [12.8, 12.9, 13.0, 13.1], "rev-vdW-DF2": ["at once", "at once", "at once", "at once"], "optB88-vdW": [12.9, "at once", "at once", "at once"]}}, "log10_reverse_rate_constant_per_second": {"r²SCAN+rVV10": [-15.3, -9.5, -5.5, -2.7], "rev-vdW-DF2": [-11.6, -6.5, -3.0, -0.5], "optB88-vdW": [-9.3, -4.6, -1.4, 0.8], "spread": [6.0, 4.9, 4.1, 3.5]}, "log10_chance_that_a_colliding_molecule_reacts_before_it_leaves": {"r²SCAN+rVV10": [0.0, 0.0, 0.0, 0.0], "rev-vdW-DF2": [0.0, 0.0, 0.0, 0.0], "optB88-vdW": [0.0, 0.0, 0.0, 0.0], "spread": [0.0, 0.0, 0.0, 0.0]}, "log10_rate_per_site_per_second_if_it_were_the_only_reaction": {"r²SCAN+rVV10": [4.3, 4.3, 4.2, 4.2], "rev-vdW-DF2": [4.3, 4.3, 4.2, 4.2], "optB88-vdW": [4.3, 4.3, 4.2, 4.2], "spread": [0.0, 0.0, 0.0, 0.0]}}, {"equation": "EtI → I* + C₂H₅*", "vibrations": "calculated and estimated", "over_its_transition_state_from_the_bound_molecule": {"log10_prefactor_per_second_at_250_C": 13.5, "log10_rate_constant_per_second": {"r²SCAN+rVV10": [12.0, 12.3, 12.5, 12.7], "rev-vdW-DF2": [11.5, 11.9, 12.2, 12.4], "optB88-vdW": [11.7, 12.0, 12.3, 12.4], "spread": [0.5, 0.4, 0.3, 0.3]}}, "log10_rate_per_site_per_second_if_it_were_the_only_reaction": {"r²SCAN+rVV10": [4.3, 4.3, 4.2, 4.2], "rev-vdW-DF2": [4.3, 4.3, 4.2, 4.2], "optB88-vdW": [4.3, 4.3, 4.2, 4.2], "spread": [0.0, 0.0, 0.0, 0.0]}}]}, "run_times": ["placing of the adsorbate's starts, by geometry alone: 4 s on 4 vCPUs (Intel Xeon).", "relaxations with a learned potential, and not DFT, 2 runs (72 atoms): 2 to 29 s each on one shared H100.", "anneals by molecular dynamics, and relaxations with a learned potential, and not DFT, 3 runs (72 atoms): 40 to 103 s each on one shared H100.", "search for poses with the learned potential PET-MAD-S 1.6.0 and D3 (72 atoms): 561 s on 16 vCPUs (AMD EPYC).", "r²SCAN+rVV10 relaxation, with the learned potential PET-MAD choosing the steps, 9 runs (64 to 72 atoms): 82 to 367 s each on 16 vCPUs (AMD EPYC, Intel Xeon).", "r²SCAN+rVV10 single point, with a search for lower electronic states, 14 runs (64 to 72 atoms): 472 to 2,058 s each on 16 vCPUs (AMD EPYC, Intel Xeon).", "r²SCAN+rVV10 relaxation of a molecule in the DFT code, with the learned potential PET-MAD choosing the steps (8 atoms): 19 s on 8 vCPUs (AMD EPYC).", "r²SCAN+rVV10 single point of a molecule in the DFT code, with a search for lower electronic states (8 atoms): 19 s on 8 vCPUs (AMD EPYC).", "search for the step's paths with the learned potential PET-MAD and D3(BJ), 2 runs (72 atoms): 1,453 to 2,018 s each on 32 vCPUs (Intel Xeon).", "r²SCAN+rVV10 search for saddles and their ends in the DFT code, with the learned potential PET-MAD choosing the steps, 3 runs (72 atoms): 2,095 to 10,149 s each on 32 vCPUs (AMD EPYC).", "rev-vdW-DF2 single point of a molecule in the DFT code, with a search for lower electronic states (8 atoms): 13 s on 8 vCPUs (AMD EPYC).", "optB88-vdW single point of a molecule in the DFT code, with a search for lower electronic states (8 atoms): 13 s on 8 vCPUs (AMD EPYC).", "RPBE single point of a molecule in the DFT code, with a search for lower electronic states (8 atoms): 10 s on 8 vCPUs (AMD EPYC).", "rev-vdW-DF2 single point, with a search for lower electronic states, 3 runs (64 to 72 atoms): 245 to 697 s each on 16 vCPUs (AMD EPYC, Intel Xeon).", "optB88-vdW single point, with a search for lower electronic states, 3 runs (64 to 72 atoms): 218 to 568 s each on 16 vCPUs (AMD EPYC, Intel Xeon).", "RPBE single point, with a search for lower electronic states, 3 runs (64 to 72 atoms): 271 to 720 s each on 16 vCPUs (AMD EPYC, Intel Xeon).", "rev-vdW-DF2 single points on 3 structures in the DFT code, with a search for lower electronic states, 2 runs (72 atoms): 1,102 to 1,384 s each on 16 vCPUs (AMD EPYC, Intel Xeon).", "optB88-vdW single points on 3 structures in the DFT code, with a search for lower electronic states, 2 runs (72 atoms): 1,362 to 1,535 s each on 16 vCPUs (AMD EPYC, Intel Xeon).", "RPBE single points on 3 structures in the DFT code, with a search for lower electronic states, 2 runs (72 atoms): 913 to 1,026 s each on 16 vCPUs (AMD EPYC).", "r²SCAN+rVV10 force constants by finite differences in the DFT code, 8 runs (72 atoms): 915 to 4,572 s each on 16 vCPUs (AMD EPYC, Intel Xeon).", "r²SCAN+rVV10 force constants by finite differences in the DFT code (8 atoms): 131 s on 8 vCPUs (AMD EPYC)."]}